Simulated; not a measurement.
{"formula": "La2Mg4NiRh", "space_group": "Amm2", "property": "electric field gradients and quadrupole couplings", "method": {"name": "r²SCAN", "program": "our DFT code", "known_error": "In our tests on 74 crystals, 83 quadrupole couplings of various elements lay typically 10% from the measured ones, and within 25% four times in five, though small ones can be far off."}, "notes": ["The gradients are for atoms at rest. Vzz is the tensor's principal value of largest size. A coupling is the size of eQVzz/h, for the isotope's tabulated quadrupole moment Q (Stone, IAEA, INDC(NDS)-0833, 2021). A site's number counts its element's sites in the structure's order.", "The gradient at Ni is less sure than the known error says. In our repeats of gradients over 0.3 × 10²¹ V/m² that passed our other checks, our DFT code's and VASP's sizes differed by over a quarter at 17 of 48 sites of Ni and 12 of 44 of Ir, against 4% of all others."], "caution": "Some of these results are doubtful; see the notes after them.", "values": {"sites": {"La1": {"Vzz_1e21_V_per_m2": -4.54, "asymmetry": 0.19, "Vzz_axis": "along b", "isotope": "139La", "quadrupole_coupling_size_MHz": 22.6, "highest_NQR_line_MHz": 4.83}, "La2": {"Vzz_1e21_V_per_m2": -3.59, "asymmetry": 0.72, "Vzz_axis": "along b", "isotope": "139La", "quadrupole_coupling_size_MHz": 17.9, "highest_NQR_line_MHz": 3.62}, "Mg1": {"Vzz_1e21_V_per_m2": -0.85, "asymmetry": 0.54, "isotope": "25Mg", "quadrupole_coupling_size_MHz": 4.09, "highest_NQR_line_MHz": 1.17}, "Mg2": {"Vzz_1e21_V_per_m2": 0.72, "asymmetry": 0.22, "isotope": "25Mg", "quadrupole_coupling_size_MHz": 3.45, "highest_NQR_line_MHz": 1.03}, "Ni": {"Vzz_1e21_V_per_m2": 6.3, "asymmetry": 0.32, "isotope": "61Ni", "quadrupole_coupling_size_MHz": 24.7, "highest_NQR_line_MHz": 12.5}, "Rh": {"Vzz_1e21_V_per_m2": 13.0, "asymmetry": 0.66}}}, "structure": {"cell": {"a": 8.246, "b": 4.32, "c": 10.179}, "sites": [["La", "2a", 0, 0, 0], ["La", "2b", 0.5, 0, 0.1113], ["Mg", "4c", 0.1933, 0, 0.7138], ["Mg", "4c", 0.3023, 0, 0.3975], ["Ni", "2a", 0, 0, 0.2736], ["Rh", "2b", 0.5, 0, 0.846]], "relaxed_in": "r²SCAN", "starting_structure": "a calculated one from the Open Quantum Materials Database"}, "ground_state": {"method": "r²SCAN", "program": "our DFT code", "energy_above_hull_meV_per_atom": 0, "magnetic_order": "none"}, "notes_on_the_results": {"notes": ["At Mg1, Mg2, Ni and Rh, a coarser mesh of k-points may change the gradient by up to a quarter, or by 0.04 × 10²¹ V/m² where it is small."]}, "run_times": {"this_property": ["Our DFT code, r²SCAN single point with electric field gradients, 2 runs (8 atoms): 22 s (1,024 k-points) and 32 s (2,240 k-points) on 16 vCPUs (AMD EPYC)."]}}